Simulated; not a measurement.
{"formula": "CaMgVO4F", "space_group": "C2/c", "property": "elastic stiffness", "method": {"name": "r²SCAN, from the stresses under strains of about 1% with the atoms relaxed, at 0 K", "program": "dft", "known_error": "In our tests of r²SCAN on semiconductors and insulators without moments, the bulk modulus was typically 6% from the measured one (167 crystals), and the shear modulus 4%, mostly too high (57)."}, "notes": ["The constants are the independent ones, in Voigt's notation, with x along a and y in the plane of a and b.", "The remaining notes are on the crystal's structure and ground state.", "In our tests on thirteen oxides of pentavalent V, the gap in r²SCAN was from 13% narrower than the measured one to 30% wider, and more often wider."], "values": {"bulk_modulus_GPa": null, "shear_modulus_GPa": null, "young_modulus_GPa": null, "poisson_ratio": null, "elastically_stable": false, "elastic_constants_GPa": {"C11": 165, "C12": 54.9, "C13": 40.5, "C22": 222, "C23": 55.5, "C33": 133, "C44": 17.1, "C55": 52.5, "C66": 28.2, "C15": 31.0, "C25": -3.7, "C35": -5.7, "C46": 24.3}, "density_g_per_cm3": 3.34}, "structure": {"cell": {"a": 6.757, "b": 8.973, "c": 7.105, "beta": 113.65}, "sites": [["Ca", "4e", 0, 0.331, 0.25], ["Mg", "4a", 0, 0, 0], ["V", "4e", 0, 0.6793, 0.25], ["O", "8f", 0.115, 0.2136, 0.6196], ["O", "8f", 0.1809, 0.4389, 0.9194], ["F", "4e", 0, 0.0807, 0.25]], "relaxed_in": "r²SCAN", "starting_structure": "a calculated one from the Open Quantum Materials Database"}, "ground_state": {"method": "r²SCAN", "program": "dft", "energy_above_hull_meV_per_atom": 0, "magnetic_order": "none"}, "notes_on_the_results": {"notes": ["The crystal is mechanically unstable, and has no moduli: a strain in the proportions ε₄ = 1, ε₆ = −0.8 lowers its energy."]}, "run_times": {"this_property": ["r²SCAN relaxation in a fixed cell for the elastic constants, 9 runs (16 atoms, 100 k-points): from 6 s (1 step) to 23 s (6 steps) on 16 vCPUs (AMD EPYC), summing to 2.4 min."]}}